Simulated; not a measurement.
{"formula": "ZnGaAlTe3Se", "space_group": "P1", "property": "electronic permittivity and Born charges", "method": {"name": "HSE06 perturbation theory, with the ions held, on the structure from r²SCAN+rVV10", "program": "dft", "known_error": "In our tests of HSE06 on 19 crystals without moments, the electronic permittivity was typically 2% from the measured one, and at worst 35% too low."}, "notes": ["The indices and the reflectance, at normal incidence, hold well below the gap and above the vibrations, and the polarisability is by Clausius and Mossotti's relation. A single permittivity is a mean over directions, and the single index and the reflectance follow from the mean electronic permittivity. The principal indices are listed lowest first, and the birefringence is their spread.", "Tensors have x along a and y in the plane of a and b, and a Born tensor is that of the atom at its site's listed position, with a row for each direction of the field. An element's sites are numbered in the structure's order.", "The structure's stability wasn't tested in HSE06.", "The values leave out spin–orbit coupling.", "The remaining notes are on the crystal's structure and ground state.", "The gap in r²SCAN+rVV10 is typically 20 to 30% too narrow, by our tests.", "With spin–orbit coupling a gap in r²SCAN+rVV10 is usually too narrow, so it needn't be nearer the real one than the gap without."], "values": {"electronic_permittivity": 7.4, "refractive_index": 2.72, "principal_refractive_indices": [2.68, 2.735, 2.746], "birefringence": 0.066, "reflectance_below_the_gap": 0.214, "electronic_polarisability_Å3_per_formula_unit": 32.6, "electronic_permittivity_tensor": [[7.38, 0.13, -0.07], [0.13, 7.34, 0.1], [-0.07, 0.1, 7.49]], "born_charges_e": [{"site": "Zn", "mean": 2.08, "tensor": [[2.13, -0.36, 0], [0.37, 2.21, 0.03], [-0.02, -0.04, 1.89]]}, {"site": "Ga", "mean": 2.6, "tensor": [[2.41, -0.06, -0.01], [0.08, 2.41, 0], [0.01, 0, 2.97]]}, {"site": "Al", "mean": 2.46, "tensor": [[2.54, 0.63, -0.03], [-0.64, 2.45, 0.01], [0.08, 0, 2.38]]}, {"site": "Te1", "mean": -1.65, "tensor": [[-1.75, -0.48, -0.36], [-0.39, -1.54, 0.24], [-0.38, 0.37, -1.65]]}, {"site": "Te2", "mean": -1.65, "tensor": [[-1.56, 0.35, -0.53], [0.47, -1.72, -0.49], [-0.35, -0.29, -1.66]]}, {"site": "Te3", "mean": -1.68, "tensor": [[-1.57, 0.38, 0.35], [0.45, -1.77, 0.58], [0.18, 0.33, -1.7]]}, {"site": "Se", "mean": -2.15, "tensor": [[-2.2, -0.45, 0.57], [-0.34, -2.02, -0.38], [0.47, -0.36, -2.23]]}]}, "structure": {"cell": {"a": 5.88, "b": 5.888, "c": 7.097, "alpha": 114.34, "beta": 113.47, "gamma": 90.9}, "sites": [["Zn", "1a", 0, 0, 0], ["Ga", "1a", 0.7545, 0.2795, 0.5137], ["Al", "1a", 0.5208, 0.5218, 0.9972], ["Te", "1a", 0.1401, 0.1224, 0.7361], ["Te", "1a", 0.3795, 0.8783, 0.2717], ["Te", "1a", 0.9107, 0.4169, 0.2707], ["Se", "1a", 0.6247, 0.6392, 0.7482]], "relaxed_in": "r²SCAN+rVV10", "starting_structure": "a calculated one from the Open Quantum Materials Database"}, "ground_state": {"method": "r²SCAN+rVV10", "program": "dft", "energy_above_hull_meV_per_atom": 27, "magnetic_order": "none"}, "run_times": {"this_property": ["HSE06 single point (7 atoms, 3×3×3 k-mesh): 9 s on 16 vCPUs (AMD EPYC).", "HSE06 DFPT permittivity and Born charges with their ground state (7 atoms, 3×3×3 k-mesh, further k-points of its own for the field's response): 8.0 min on 16 vCPUs (Intel Xeon).", "Together these used 2.2 vCPU-hours."]}}